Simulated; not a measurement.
{"series": "added H (1/8 for each (1×1) cell), on bare B2 (110) faces of the class: metal", "what_changes": "the material, and with it the slab's cell and thickness", "about": "These values are gathered from the members' own records, and the series may have further members that aren't given here. A pair of members is compared in the methods that have both. The methods disagree on it if two put it in opposite orders, each by more than any stated margin, and it's otherwise too close to tell if one is within that margin. Signs are counted likewise. A percentage is null where the mean size is within the margin. Agreement between methods doesn't show that they're right.", "quantities": [{"quantity": "the mean energy of 1/2 H₂(g) → H(surface), in eV", "methods_and_checks": ["r²SCAN+rVV10, on the lowest structures that a search on learned potentials and DFT's relaxations found. A mean or a change counts from the starting surface. RPBE and rev-vdW-DF2 are single points on the r²SCAN+rVV10 structures and lattice, and of those only rev-vdW-DF2 has dispersion. The cell keeps the untreated lattice, so a modified layer can be strained. Energies have no zero-point, thermal or spin–orbit terms, and none is a barrier. Against measurements, r²SCAN+rVV10 overbound atoms on metals by a mean 12% of their bonds (28% for halogens), where RPBE erred by 5%, and its shifts of levels were off by 38%. Both missed our marks."], "members": [{"member": "bare NiAl(110), at 1.1 per nm²", "note": "The added atoms lie on the surface, and break none of its back bonds.", "r²SCAN+rVV10": -0.44, "RPBE": -0.17, "rev-vdW-DF2": -0.29}, {"member": "bare RuAl(110), at 1.0 per nm²", "note": "The added atoms lie on the surface, and break none of its back bonds. Its own record lists a doubt.", "r²SCAN+rVV10": -0.77, "RPBE": -0.51, "rev-vdW-DF2": -0.64}], "agreement": {"margin": 0.03, "all methods": {"on_each_member's_sign": {"agree": 2, "disagree": 0}, "on_each_pair's_order": {"agree": 1, "disagree": 0}}, "RPBE against r²SCAN+rVV10": {"on_each_member's_sign": {"agree": 2, "disagree": 0}, "on_each_pair's_order": {"agree": 1, "disagree": 0}, "mean_difference": 0.265, "mean_absolute_difference_as_percent_of_the_mean_size": 43.8, "mean_absolute_difference_in_changes_between_members_as_percent_of_their_mean_size": 3.0}, "rev-vdW-DF2 against r²SCAN+rVV10": {"on_each_member's_sign": {"agree": 2, "disagree": 0}, "on_each_pair's_order": {"agree": 1, "disagree": 0}, "mean_difference": 0.14, "mean_absolute_difference_as_percent_of_the_mean_size": 23.1, "mean_absolute_difference_in_changes_between_members_as_percent_of_their_mean_size": 6.1}}}, {"quantity": "the change of the work function, in eV", "methods_and_checks": ["r²SCAN+rVV10, on the lowest structures that a search on learned potentials and DFT's relaxations found. A mean or a change counts from the starting surface. RPBE and rev-vdW-DF2 are single points on the r²SCAN+rVV10 structures and lattice, and of those only rev-vdW-DF2 has dispersion. The cell keeps the untreated lattice, so a modified layer can be strained. Energies have no zero-point, thermal or spin–orbit terms, and none is a barrier. Against measurements, r²SCAN+rVV10 overbound atoms on metals by a mean 12% of their bonds (28% for halogens), where RPBE erred by 5%, and its shifts of levels were off by 38%. Both missed our marks."], "members": [{"member": "bare NiAl(110), at 1.1 per nm²", "r²SCAN+rVV10": -0.06, "RPBE": -0.05, "rev-vdW-DF2": -0.05}, {"member": "bare RuAl(110), at 1.0 per nm²", "note": "Its own record lists a doubt.", "r²SCAN+rVV10": -0.01, "RPBE": 0.0, "rev-vdW-DF2": 0.01}], "agreement": {"margin": 0.03, "all methods": {"on_each_member's_sign": {"agree": 1, "disagree": 0, "too_close_to_tell": 1}, "on_each_pair's_order": {"agree": 1, "disagree": 0}}, "RPBE against r²SCAN+rVV10": {"on_each_member's_sign": {"agree": 1, "disagree": 0, "too_close_to_tell": 1}, "on_each_pair's_order": {"agree": 1, "disagree": 0}, "mean_difference": 0.01, "mean_absolute_difference_as_percent_of_the_mean_size": 28.6, "mean_absolute_difference_in_changes_between_members_as_percent_of_their_mean_size": 0.0}, "rev-vdW-DF2 against r²SCAN+rVV10": {"on_each_member's_sign": {"agree": 1, "disagree": 0, "too_close_to_tell": 1}, "on_each_pair's_order": {"agree": 1, "disagree": 0}, "mean_difference": 0.015, "mean_absolute_difference_as_percent_of_the_mean_size": 42.9, "mean_absolute_difference_in_changes_between_members_as_percent_of_their_mean_size": 20.0}}}]}